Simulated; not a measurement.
{"formula": "Na3Li3CdI8", "space_group": "R-3m", "property": "electric field gradients and quadrupole couplings", "method": {"name": "r²SCAN+rVV10", "program": "dft", "known_error": "In our tests on 74 crystals, 83 quadrupole couplings of various elements lay typically 10% from the measured ones, and within 25% four times in five, though small ones can be far off."}, "notes": ["The gradients are for atoms at rest. Vzz is the tensor's principal value of largest size. A coupling is the size of eQVzz/h, for the isotope's tabulated quadrupole moment Q (Stone, IAEA, INDC(NDS)-0833, 2021). A site's number counts its element's sites in the structure's order.", "Spin–orbit coupling is left out, which can move the gradients at and beside I. In our tests it moved some heavy elements' by next to nothing, and Bi's in Bi₂Se₃ by over half.", "The remaining notes are on the crystal's structure and ground state.", "The gap of a halide in r²SCAN+rVV10 is typically 25 to 35% too narrow, by our tests.", "With spin–orbit coupling a gap in r²SCAN+rVV10 is usually too narrow, so it needn't be nearer the real one than the gap without."], "values": {"sites": {"Na": {"Vzz_1e21_V_per_m2": -0.106, "asymmetry": 0.4, "isotope": "23Na", "quadrupole_coupling_size_MHz": 0.268, "highest_NQR_line_MHz": 0.137}, "Li": {"Vzz_1e21_V_per_m2": 0.0}, "Cd": {"Vzz_1e21_V_per_m2": 0.58, "asymmetry": 0.0}, "I1": {"Vzz_1e21_V_per_m2": 1.34, "asymmetry": 0.0, "Vzz_axis": "along c", "isotope": "127I", "quadrupole_coupling_size_MHz": 22.4, "highest_NQR_line_MHz": 6.71}, "I2": {"Vzz_1e21_V_per_m2": 11.5, "asymmetry": 0.11, "Vzz_axis": "towards a neighbouring Cd", "isotope": "127I", "quadrupole_coupling_size_MHz": 191, "highest_NQR_line_MHz": 57.0}}}, "structure": {"cell": {"a": 8.643, "c": 21.694}, "sites": [["Na", "9d", 0.5, 0, 0.5], ["Li", "9e", 0.5, 0, 0], ["Cd", "3a", 0, 0, 0], ["I", "6c", 0, 0, 0.2557], ["I", "18h", 0.1671, 0.8329, 0.0776]], "relaxed_in": "r²SCAN+rVV10", "starting_structure": "a calculated one from the Alexandria database"}, "ground_state": {"method": "r²SCAN+rVV10", "program": "dft", "energy_above_hull_meV_per_atom": 8, "magnetic_order": "none"}, "notes_on_the_results": {"notes": ["By Löwdin's projections, I1's p orbital along the axis of Vzz holds 1.90 electrons, and the two across it 1.90 each on average; I2's p orbital along the axis of Vzz holds 1.84 electrons, and the two across it 1.90 each on average. These counts move charge from anions to cations, so they compare only between sites with like neighbours, and to about 0.03 electron. In our tests an imbalance of under 0.2 electron followed the gradient poorly.", "At Li, Vzz is under 0.005 in size, and is counted as zero."]}, "run_times": {"this_property": ["r²SCAN+rVV10 single point with electric field gradients (15 atoms, 108 k-points): 30 s on 4 vCPUs (Intel Xeon).", "r²SCAN+rVV10 single point (15 atoms, 108 k-points): 36 s on 4 vCPUs (Intel Xeon).", "Together these used 4.4 vCPU-minutes."]}}